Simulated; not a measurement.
{"what": "the As 3d XPS line at a defect", "defect": "a vacancy of Ga", "place": "8.4 Å into the In₀.₅Ga₀.₅As from interface 2, the lower As-terminated (001) face of In₀.₅Ga₀.₅As under Al₂O₃", "stack": "Al₂O₃ on As-terminated In₀.₅Ga₀.₅As(001)", "model": "The clean cell has 247 atoms and is 11.8 × 11.7 Å in the plane. It repeats 20 Å of In₀.₅Ga₀.₅As and 12 Å of amorphous Al₂O₃, with no vacuum. The cell is a periodic stack of 20 Å of In₀.₅Ga₀.₅As(001), at its own r²SCAN lattice in the plane, and 12 Å of amorphous Al₂O₃, of about 3.2 g/cm³. The alloy is ordered, with In and Ga in alternate planes that are normal to the interface. The channel's two faces have 13 As–Al and 4 As–H bonds, and 4 As–As between their own atoms. The film has just enough oxygen to close every shell. The learned potentials NEP89 and PET-MAD melted the film and cooled it over about 110 ps, with restraints that kept the faces' chosen bonds, the layers and a small dipole, and kept it from crystallising. It was chosen from several such quenches for a clean gap and a weak field in the channel, in r²SCAN. r²SCAN made and undid 12 defects in it, to let it settle, and relaxed its atoms and its period. A real interface has many local structures, and this is only one model. Its faces' As was allowed to bond to the film's metal but not to O, which sets a large dipole. Seven As atoms there are threefold. In HSE06 the film's bands, and probably its defects' levels with them, lie 1.7 eV lower against the channel than on a cation-terminated (001) face, and the barrier for electrons is 1.1 eV in place of 2.8. Measured barriers are nearer the latter.", "method": "XPS binding energies by ΔSCF in VASP 6.6.1, with plane waves to 420 eV and PAW potentials, in the screened hybrid HSE06, the meta-GGA r²SCAN and the GGA PBEsol, each self-consistent. A binding energy is the total energy with one core electron taken from one atom, less the ground state's, with the atoms held. The valence electrons relax about the hole. The hole is spherical and has no spin, and the other core electrons are frozen, so there are no multiplets, spin–orbit splittings, satellites or widths. The structures were relaxed beforehand in our DFT code's HSE06. The runs have the one k-point (¼, ¼, ¼). The electron leaves the cell, and the hole's periodic images are removed by this study's own solution of Komsa and Pasquarello's model, with the layers' calculated optical permittivities. That leaves a lone hole at its nearest interface, with the thick layer on each side going on for ever, and with any layer of under 8.5 Å between them as it is. No layer has free carriers. The defect has the lowest form that a search found near its site, from starts that were built by rule or proposed by learned potentials. It's named as it was built, and its bonds show what it became. Only a few of the added and near atoms have a hole. Most near ones were picked for a bond to an added atom or for the largest change of their potential in our DFT code, so they aren't typical. Each charge has the spin that a search for lower electronic states found in our DFT code, and keeps it with the hole. Of the charges that stayed at the defect, those given are up to three that HSE06 has lowest as the Fermi level crosses the gap of In₀.₅Ga₀.₅As, with the one at its top, and the neutral one of a bare O vacancy. None under −4 was tried, and those over +4 only for some impurities and added protons. The defect's own images are removed by that model too, with static permittivities, and its cell is lined up with the clean stack at the far atoms. The PAW files are Al_GW, As_GW, Ga_d, H, In_d and O. VASP's warning from BRMIX comes once, as a charged cell's run starts from neutral atoms' densities, and is harmless there. Where mixing didn't settle, a run went on by direct minimisation, and any error from FEXCP is that first try's.", "known_errors": "Against measurements, this study's HSE06 values (r²SCAN's at metals) were off on average by 0.32 eV (28.4%) in 55 shifts of atoms at interfaces or defects (with the right sign in 50 of the 51 of 0.3 eV or more), 0.33 eV (12.1%) in 16 shifts between layers (with the right sign in 16 of the 16 of 0.3 eV or more) and 0.42 eV (42% of a typical shift of 1 eV) in 38 lines counted from another element's or from a metal's Fermi level. Our marks are 25% with nine right signs in ten for each of the first two groups, and 0.5 eV for the third. By those, the first misses. Without GeO₂'s values, whose miss led us to change Ge's PAW file, the first group was 0.29 eV (26.6%) off, and the first misses. 49 more measured values have no calculated one. A measured peak's assignment to a bonding is itself often inferred, and some were measured on another shell, as Ga's and Ge's 3d. Of the shifts in the first two groups, As's 2 were 0.53 eV (54%) off. As a test of the frozen core, HSE06's shifts between gas molecules were set against all-electron ΔSCF in PySCF: As 3d was, in one shift, 0.16 eV (4%) too large. In r²SCAN, a cell of twice the area moved six shifts in three clean stacks by up to 0.04 eV (4% of a shift of 1 eV), and a 4 × 4 mesh of k-points by up to 0.01. A shift between two layers includes this model's interface dipole. Its error can only be judged from the band offsets, which have the functional's own error too. In our DFT code's HSE06 its barrier for holes from In₀.₅Ga₀.₅As into amorphous Al₂O₃, as a mean over its interfaces, is 1.17 eV (44%) over one laboratory's measurement. Over this study's defects the size checks average 0.02, 0.03 and 0.07 eV at charges 0, ±1 and ±2 (about 9, 3 and 6% of the initial-state changes), though far-reaching forms have none. At ±3 and ±4, where few have one, the correction for the defect's images averages 0.4 eV (25%). No higher charge has one, so those are the least sure. ", "notes": ["With the defect in charge +1, a neighbouring As has moved into the vacant site; As50 lies 2.5 Å from its own site in the clean stack; As50 has moved onto the site of Ga42."], "conventions": "A shift is positive where the binding energy is higher, and counts from a layer's mean line in the clean stack: As 3d from that of the In₀.₅Ga₀.₅As. A mean line is that of the layer's regular inner atoms, with their mean initial state and the mean screening of up to three of them. A shift's initial-state part is that of the core's Kohn–Sham level in the ground state, and its final-state part is the rest, which comes from how the hole is screened. Each binding energy is calculated as a difference from the same line in a gas. A shift uses no measured value. The valence edge of In₀.₅Ga₀.₅As is its bulk's, at the layer's middle in the clean stack, in each functional's own bands, and a crystal's includes spin–orbit coupling. Its distance from this cell's last filled level is our DFT code's, with r²SCAN's for PBEsol. A measurement from the Fermi level is higher by that level's height over the edge. An IAO charge is an atom's charge in our DFT code's intrinsic atomic orbitals, in HSE06, without the hole. Atoms keep their numbers in the clean stack. A depth counts from the plane that divides two layers, which an interface's own atoms can lie on either side of. Interface 1 is the upper As-terminated (001) face of In₀.₅Ga₀.₅As under Al₂O₃. Interface 2 is the lower As-terminated (001) face of In₀.₅Ga₀.₅As under Al₂O₃. Added atoms follow the last. A change is an atom's binding energy with the defect, less its own in the clean stack. Places in Å count from the defect's centre, with z across the layers. A size check is what a cell of twice the area, relaxed again, would add to a line's initial-state part, going by the potential at that atom in our DFT code's HSE06. The values don't include it.", "mean_lines_of_the_clean_stack": [{"line": "As 3d", "layer": "In₀.₅Ga₀.₅As", "inner_atoms": 40, "of_which_a_hole_counts_in_the_mean": 1, "shift_eV": "the zero", "As 3d binding energy from the valence edge of In₀.₅Ga₀.₅As, less that of gaseous AsH₃ from the vacuum, eV": {"HSE06": -8.48, "r²SCAN": -8.38, "PBEsol": -8.05}, "standard_deviation_of_their_initial_state_shifts_in_PBEsol_eV": 0.08, "slope_of_the_layer's_initial_state_shifts_along_z_in_PBEsol_eV_per_nm": 0.02, "part of the line that is screening by the other layers, in the continuum model, eV": 0.02}], "the_same_atoms_in_the_clean_stack": [{"atom": "As50", "place": "9.7 Å into the In₀.₅Ga₀.₅As from interface 1", "bonds_angstrom": {"Ga58": 2.485, "Ga42": 2.497, "In45": 2.624, "In61": 2.629}, "iao_charge": -0.17, "As 3d shift, eV": {"HSE06": 0.0, "r²SCAN": 0.01, "PBEsol": 0.01}, "parts_of_PBEsol's_shift_eV": {"initial_state": 0.01, "final_state": 0.0}}, {"atom": "As33", "place": "6.9 Å into the In₀.₅Ga₀.₅As from interface 2", "bonds_angstrom": {"Ga42": 2.483, "Ga26": 2.49, "In41": 2.627, "In25": 2.639}, "iao_charge": -0.17, "As 3d shift, eV": {"HSE06": 0.01, "r²SCAN": 0.01, "PBEsol": 0.01}, "parts_of_PBEsol's_shift_eV": {"initial_state": 0.01, "final_state": 0.0}}], "with_the_defect": [{"charge": "+1", "net_spin_moment_mu_B": 0, "Fermi levels at which our DFT code's HSE06 has it lowest of the charges that stayed at the defect, in eV over the valence edge of In₀.₅Ga₀.₅As where that layer comes nearest, in a gap of 0.52 eV": [0.0, 0.52], "place": "8.4 Å into the In₀.₅Ga₀.₅As from interface 2", "new_bonds_angstrom": {"As33–As50": 2.49, "As36–As50": 2.47, "In45–In61": 3.0, "As50–As51": 2.49}, "broken_bonds_angstrom": {"In45–As50": 3.83, "As50–Ga58": 4.64, "As50–In61": 3.88}, "atoms_with_a_hole": [{"atom": "As50", "which": "0.1 Å from the defect's centre", "place": "8.4 Å into the In₀.₅Ga₀.₅As from interface 2", "bonds_angstrom": {"As36": 2.469, "As33": 2.486, "As51": 2.486}, "bond_angles_degrees": [103, 105, 107], "iao_charge": 0.13, "As 3d shift, eV": {"HSE06": 1.42, "r²SCAN": 1.39, "PBEsol": 1.18}, "parts_of_PBEsol's_shift_eV": {"initial_state": 1.22, "final_state": -0.04}, "change_eV": {"HSE06": 1.42, "r²SCAN": 1.38, "PBEsol": 1.17}, "parts_of_PBEsol's_change_eV": {"initial_state": 1.21, "final_state": -0.04}, "size_check_eV": 0.01}, {"atom": "As33", "which": "2.4 Å from the defect's centre", "place": "6.9 Å into the In₀.₅Ga₀.₅As from interface 2", "bonds_angstrom": {"As50": 2.486, "Ga26": 2.529, "In25": 2.665, "In41": 2.668}, "iao_charge": -0.1, "As 3d shift, eV": {"HSE06": 0.57, "r²SCAN": 0.55, "PBEsol": 0.45}, "parts_of_PBEsol's_shift_eV": {"initial_state": 0.54, "final_state": -0.09}, "change_eV": {"HSE06": 0.56, "r²SCAN": 0.54, "PBEsol": 0.45}, "parts_of_PBEsol's_change_eV": {"initial_state": 0.53, "final_state": -0.08}, "size_check_eV": 0.02}], "near_atoms_angstrom": {"As50": [0.08, 0.0, 0.0], "As51": [-1.4, -1.47, 1.34], "As33": [-1.38, 1.32, -1.53], "As36": [1.29, -1.51, -1.54], "In45": [2.9, 2.56, 0.44], "In61": [2.93, 0.47, 2.58], "Ga26": [0.12, 2.81, -2.9], "Ga60": [0.05, -2.87, 2.86], "In41": [-2.95, 2.85, -0.01], "In57": [-2.97, 0.07, 2.85], "In47": [2.96, -2.88, 0.02], "In29": [2.89, 0.06, -2.96], "In43": [-2.99, -3.01, -0.1], "Ga28": [-0.03, -3.07, -3.0], "In25": [-3.08, -0.09, -3.02], "As68": [1.49, -1.27, 4.11], "As34": [1.46, 4.13, -1.26]}, "PBEsol's initial-state changes of the near atoms' lines, with no hole, eV": {"As50 3d": 1.21, "As51 3d": 0.49, "As33 3d": 0.53, "As36 3d": 0.5, "In45 3d": 0.13, "In61 3d": 0.17, "Ga26 2p": 0.18, "Ga60 2p": 0.17, "In41 3d": 0.22, "In57 3d": 0.23, "In47 3d": 0.15, "In29 3d": 0.14, "In43 3d": 0.16, "Ga28 2p": 0.16, "In25 3d": 0.15, "As68 3d": 0.25, "As34 3d": 0.26}}], "agreement_of_the_functionals_on_the_changes": {"margin": 0.1, "all methods": {"on_each_atom's_sign": {"agree": 2, "disagree": 0}, "on_each_pair's_order": {"agree": 1, "disagree": 0}}, "r²SCAN against HSE06": {"on_each_atom's_sign": {"agree": 2, "disagree": 0}, "on_each_pair's_order": {"agree": 1, "disagree": 0}, "mean_difference": -0.03, "mean_absolute_difference_as_percent_of_the_mean_size": 3.0, "mean_absolute_difference_in_changes_between_atoms_as_percent_of_their_mean_size": 2.3}, "PBEsol against HSE06": {"on_each_atom's_sign": {"agree": 2, "disagree": 0}, "on_each_pair's_order": {"agree": 1, "disagree": 0}, "mean_difference": -0.18, "mean_absolute_difference_as_percent_of_the_mean_size": 18.2, "mean_absolute_difference_in_changes_between_atoms_as_percent_of_their_mean_size": 16.3}}, "median minutes for one hole on 32 CPUs, with each functional starting from the last one's orbitals": {"PBEsol": 5.3, "r²SCAN": 6.6, "HSE06": 34.4}, "run_times": ["single points of the ground state in VASP, in PBEsol, then r²SCAN, then HSE06, 2 runs (246 to 247 atoms): 4,898 to 5,348 s each on 32 vCPUs (AMD EPYC).", "single points with a core hole in VASP, in PBEsol, then r²SCAN, then HSE06, 4 runs (246 to 247 atoms): 2,744 to 2,908 s each on 32 vCPUs (AMD EPYC)."]}